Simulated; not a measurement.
{"formula": "Ba3WO6", "space_group": "P2_1/c", "property": "spin–orbit splittings at the band edges", "method": {"name": "r²SCAN with spin–orbit coupling", "program": "dft", "known_error": "In our tests on 11 semiconductors with no atom heavier than tellurium, r²SCAN's split-off energies were typically 5% under the measured ones (in Carrier and Wei, arXiv:cond-mat/0403409), while its gaps are usually too narrow, and its spin splittings have had only one test against measurement (Sakano et al., arXiv:1205.3005)."}, "notes": ["The bands, and so the gap, were made self-consistent with spin–orbit coupling, with no atom moved.", "The crystal has an inversion, which with time reversal keeps every level twofold, so no band's spins are split.", "Coordinates of k are in the reciprocal axes of the conventional cell.", "The remaining notes are on the crystal's structure and ground state.", "In a wide-gap oxide of Ti, V, Nb, Ta, Mo or W, the gap in r²SCAN is typically 0 to 15% below the measured edge of absorption, by our tests."], "values": {"r²SCAN_gap_without_the_coupling_eV": 3.28, "r²SCAN_gap_with_the_coupling_eV": 3.25, "valence_top_at": "zone-boundary point k = (0, 0.5, 0.5)", "conduction_bottom_at": "Γ", "valence_spin_splitting_meV": 0, "valence_spin_splitting_coefficient_α_eV_Å": 0, "conduction_spin_splitting_meV": 0, "conduction_spin_splitting_coefficient_α_eV_Å": 0}, "structure": {"cell": {"a": 6.153, "b": 6.293, "c": 10.643, "beta": 124.6}, "sites": [["Ba", "2a", 0, 0, 0], ["Ba", "4e", 0.2588, 0.0385, 0.7479], ["W", "2d", 0.5, 0, 0.5], ["O", "4e", 0.2006, 0.0383, 0.2911], ["O", "4e", 0.2904, 0.6759, 0.0413], ["O", "4e", 0.3897, 0.2515, 0.0584]], "relaxed_in": "r²SCAN", "starting_structure": "a calculated one from the Alexandria database"}, "ground_state": {"method": "r²SCAN", "program": "dft", "energy_above_hull_meV_per_atom": 27, "magnetic_order": "none"}, "notes_on_the_results": {"notes": ["Without the coupling, neither edge is a threefold level that lies clear of the other bands, so no split-off energy is given.", "The remaining notes are on the crystal's structure and ground state.", "The crystal lies 27 meV per atom above another structure of this formula, one built by analogy with a form of Sr₃WO₆, in space group P1."]}, "run_times": {"this_property": ["r²SCAN+SOC single point with band energies (20 atoms, 36 k-points, with a search for the band edges over many further k-points): 27 s on 16 vCPUs (AMD EPYC)."]}}